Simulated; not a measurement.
{"formula": "Pd4GaAs", "space_group": "Pnma", "property": "orbital make-up of the electronic states", "method": {"name": "r²SCAN, with Löwdin's projections of the states", "program": "our DFT code", "known_error": "In our tests on 61 crystals, our DFT code and VASP agreed within 0.05 eV on a centre and 1 point on a share nine times in ten, but another choice of orbitals often changes a share by 10 to 60% of itself, and typically moves a centre by 0.1 eV, or by 0.3 for an early metal's d and 0.7 for a metal's p."}, "notes": ["Our DFT code projects the states on free atoms' orbitals, made orthogonal by Löwdin's method, and our own script averages over energy, so counts and shares are approximate.", "A shell's centre is the mean energy of the middle 80% of its filled states, over all its element's atoms, and its marks are the means around their 10% and 90% points. Its count includes its share of the bonds, so a formally empty shell has one too.", "Energies are from the Fermi level, and states are counted down to −12 eV, or −17 for Ga 4s, Ga 4p, As 4s and As 4p. A shell may have gaps between its marks, so its centre is a mean and needn't be a level. Weight in a distant band can pull a mark far out, and the centre too.", "Densities of states are of both spins, and are converged to about 5%, except beside narrow peaks and in dips. Those at the Fermi level are averaged over about 0.1 eV, so beside a steep edge they take in its tail.", "The rest of the states lies in shells that aren't named, such as most elements' outer s, or in no orbital, as between the atoms. Most metals' empty p shells aren't projected on, so their neighbours' counts and shares take in part of that weight."], "structure": {"cell": {"a": 6.67, "b": 3.489, "c": 15.673}, "sites": [["Pd", "4c", 0.0237, 0.25, 0.0693], ["Pd", "4c", 0.0448, 0.25, 0.7866], ["Pd", "4c", 0.1306, 0.25, 0.559], ["Pd", "4c", 0.1236, 0.25, 0.3401], ["Ga", "4c", 0.2586, 0.25, 0.1912], ["As", "4c", 0.2503, 0.25, 0.9398]], "relaxed_in": "r²SCAN", "starting_structure": "a calculated one from the Alexandria database"}, "values": {"filled_shells": {"Pd 4d": {"electrons_per_atom": 9.2, "centre_eV": -3.16, "lower_mark_eV": -5.3, "upper_mark_eV": -1.5}, "Ga 4s": {"electrons_per_atom": 1.2, "centre_eV": -7.02, "lower_mark_eV": -8.6, "upper_mark_eV": -1.8}, "Ga 4p": {"electrons_per_atom": 2.1, "centre_eV": -3.6, "lower_mark_eV": -6.3, "upper_mark_eV": -0.8}, "As 4s": {"electrons_per_atom": 1.6, "centre_eV": -12.14, "lower_mark_eV": -13.2, "upper_mark_eV": -3.9}, "As 4p": {"electrons_per_atom": 3.4, "centre_eV": -4.99, "lower_mark_eV": -6.8, "upper_mark_eV": -1.0}}, "states_at_the_fermi_level_per_eV_per_atom": 0.22, "mean_states_per_eV_per_atom_in_ranges_from_the_fermi_level": {"−1.5 to 0 eV": 0.5, "−0.3 to 0 eV": 0.23, "0 to 0.3 eV": 0.17, "0 to 1.5 eV": 0.31}, "shares_at_the_fermi_level_percent": {"Pd 4d": 44, "As 4p": 22, "Ga 4p": 16, "As 4s": 4, "Ga 4s": 4, "the rest": 10}, "states_at_the_fermi_level_per_eV_per_atom_of_its_element": {"Pd 4d": 0.14, "Ga 4s": 0.052, "Ga 4p": 0.21, "As 4s": 0.054, "As 4p": 0.29}}, "ground_state": {"method": "r²SCAN", "program": "our DFT code", "energy_above_hull_meV_per_atom": 8, "magnetic_order": "none"}, "notes_on_the_results": {"notes": ["Within 1.5 eV of the Fermi level the density of states, per eV and atom and averaged over about 0.1 eV, is highest (1.12) at the lower end of that range. Within 1.5 eV of the Fermi level it is lowest (0.16) at +0.25 eV.", "The remaining notes are on the crystal's structure and ground state.", "The crystal lies 8 meV per atom above another structure of this formula, one built by analogy with a form of Pd₄SiAs, in space group Pnma too but with its atoms arranged differently."]}, "run_times": {"this_property": ["Our DFT code, r²SCAN single point with density of states (24 atoms, 180 k-points, 950-point k-mesh for the density of states): 3.1 min on 16 vCPUs (Intel Xeon)."]}}